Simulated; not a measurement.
{"formula": "SrY2O4", "space_group": "Cmcm", "property": "point defect", "of": {"defect": "interstitial Y"}, "method": {"name": "DD-RSH-CAM supercell at one k-point, with the atoms held where r²SCAN left them after a search in PBEsol, and corrected for its size", "program": "VASP 6.6.1, with our DFT code for the band gap and the permittivities, and pydefect 0.10.1 for the correction"}, "notes": ["Charges from +3 to +1 were calculated, in a supercell of 70 atoms whose images lie 10.1 Å apart. There, at one mean-value k-point, away from Γ, VASP relaxed six defect structures with PBEsol, and then, with r²SCAN, the best at each charge that the defect held. A relaxation stops, often at its first step in the second functional, once it is predicted to gain under 4 meV more in the first or 8 meV in the second, and that gain is counted. One that runs out of steps may have up to 50 meV left. The size correction (after Kumagai and Oba) uses a static permittivity of 16.2 to 19.2 by axis.", "Each charge's spin was chosen at a k-point that splits degenerate levels, and in PBEsol unless another came close there, so a higher one may be the true one. Only its likeliest places were calculated, so a lower one may have been missed. Only the nearest neighbours are listed, so longer bonds may be left out.", "In our tests on nine oxides of Zn, Cd or main-group metals, DD-RSH-CAM's gap was always wider than the measured one, by 0.7 eV on average. So this gap may be too wide, and levels may lie nearer one edge or both than is given.", "The remaining notes are on the crystal's structure and ground state.", "The gap in r²SCAN is typically 20 to 30% too narrow, by our tests."], "caution": "Some of these results are doubtful; see the notes after them.", "values": {"host_band_gap_eV": 6.17, "stable_charges": null, "transition_levels": [{"charges": "+3/+2", "above_valence_band_eV": 5.62, "below_conduction_band_eV": 0.54}, {"charges": "+2/+1", "above_valence_band_eV": null, "below_conduction_band_eV": null}, {"charges": "+1/0", "above_valence_band_eV": null, "below_conduction_band_eV": null}]}, "structure": {"cell": {"a": 3.363, "b": 11.15, "c": 11.096}, "sites": [["Sr", "4c", 0, 0.1128, 0.25], ["Y", "8f", 0, 0.3669, 0.0727], ["O", "4a", 0, 0, 0], ["O", "4c", 0, 0.4545, 0.25], ["O", "8f", 0, 0.2645, 0.6087]], "relaxed_in": "r²SCAN", "starting_structure": "a calculated one from the Alexandria database"}, "ground_state": {"method": "r²SCAN", "program": "our DFT code", "energy_above_hull_meV_per_atom": 32, "magnetic_order": "none"}, "notes_on_the_results": {"notes": ["VASP then ran DD-RSH-CAM on two of the defect's structures and on the perfect cell, with the atoms held. Those are the states that were stable in r²SCAN or might become so, and the hybrid hasn't tested any other charge. The valence-band top is the perfect cell's highest level, moved by r²SCAN's step from its k-point to the true top, and the gap of 6.2 eV is DD-RSH-CAM's by our DFT code. DD-RSH-CAM's share of exact exchange falls from 100% at short range to 26% at long range, which is the inverse of the crystal's electronic permittivity, and is half way between at 0.3 Å.", "As the Fermi level rises through the gap, the defect's charge seems to go from +3 to +2, then +1, then 0. (+3/+2) lies 5.62 eV above the valence-band top and 0.54 eV below the conduction-band bottom. (+2/+1) isn't settled: at a charge of +1, a further electron may well be held like the one before it, but this method can't show by how much. (+1/0) isn't settled: at a charge of +1, a further electron may well be held like the one before it, but this method can't show by how much. It isn't known whether the defect can turn negative.", "Counting from the valence-band top, the study from r²SCAN's energies, in HSE06's gap of 4.7 eV, has (+3/+2) at 4.08 eV; (+2/+1) not settled; (+1/0) not settled. That puts (+3/+2) 0.62 eV below HSE06's conduction-band bottom. That study's energy at a charge of +2 isn't plain r²SCAN's, whose self-interaction tends to spread a carrier. The trapped electron's energy is taken from its orbital, as calculated in the same structure without that carrier. Not all of that study's levels are settled.", "At a charge of +3, it has 4 O at 2.05 to 2.08 Å. At a charge of +2, with one unpaired electron and 50% of the atoms' spin on one Y, it has 4 O at 2.10 to 2.13 Å.", "With self-interaction taken out, the study in r²SCAN traps an electron 0.62 eV from the conduction-band bottom, at a charge of +2. Methods can differ by half an eV or more on such a carrier, even on one structure.", "The remaining notes are on the crystal's structure and ground state.", "The crystal lies 32 meV per atom above another structure of this formula, a measured one (COD 2002282) in space group Pnma."], "on_the_method": {"known_error": "This sort of defect wasn't checked systematically, but donors' levels deeper than 0.1 eV were 0.4 eV from measured ones on average, and anion vacancies' 0.2 eV."}}, "run_times": {"this_property": ["Our DFT code, r²SCAN DFPT permittivity and Born charges with their ground state (14 atoms, 48 k-points, further k-points of its own for the field's response): 13 s on 16 vCPUs (AMD EPYC).", "Our DFT code, RPA@r²SCAN dielectric matrix at one q-point with its ground state (14 atoms, 3 k-points, 868 empty bands, 150 eV screening cutoff): 13 s on 16 vCPUs (AMD EPYC).", "Our DFT code, DD-RSH-CAM single point (14 atoms, 24 k-points): 28 s on 16 vCPUs (AMD EPYC).", "Our DFT code, DD-RSH-CAM's screened stand-in single point with band energies (14 atoms, 24 k-points, bands at 1 k-point): 40 s on 16 vCPUs (AMD EPYC).", "Our DFT code, r²SCAN single point (14 atoms, 48 k-points): 9 s on 4 vCPUs (AMD EPYC).", "Our DFT code, HSE06 single point with band energies (14 atoms, 24 k-points, bands at 1 k-point): 30 s on 16 vCPUs (AMD EPYC).", "Our DFT code, r²SCAN single point with band energies (14 atoms, 96 k-points, bands at 4 k-points): 13 s on 4 vCPUs (AMD EPYC).", "Our DFT code, r²SCAN DFPT Γ-point phonons, permittivity and Born charges with their ground state (14 atoms, 48 k-points, further k-points of its own for the field's response): 28 s on 16 vCPUs (AMD EPYC).", "pydefect, finite-size charge corrections, 15 runs: 2 to 4 s each on 4 vCPUs, summing to 34 s.", "Its runs, timed or not, include those on the perfect crystal, and the semilocal search for the defect's structures."]}}